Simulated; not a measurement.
{"formula": "SrCuTaS4", "space_group": "P2_1/m", "property": "Seebeck coefficient against doping and temperature", "of": {"carriers": "electrons"}, "method": {"name": "Boltzmann equation at a constant relaxation time, on HSE06's bands with spin–orbit coupling, as our own script fitted them to its levels and r²SCAN's", "program": "The DFT code and BoltzTraP2 26.3.1", "known_error": "In our only tests with gaps over 1 eV in r²SCAN, on three oxides and TiCoSb, whose gaps reach 2.2 eV, it fell short of all 14 measured coefficients, typically by a third."}, "notes": ["BoltzTraP2 interpolated the bands from 252 k-points that symmetry leaves distinct, and misses further points near the edges by about 1 meV.", "Each mass is that of one parabolic band with as many electrons and the same conductivity or Seebeck coefficient.", "The values without an axis are for grains of all orientations side by side. In so low a symmetry the axes are the conductivity's principal ones, which are found anew at each doping and temperature.", "While one sign of carrier conducts, the coefficient depends on how the relaxation time changes with energy, and not on its length. The second set of values has scattering in proportion to the density of states, which in doped crystals missed measurements by more, nearly always falling short, and sometimes had the wrong sign.", "The highest power factor is sought among the dopings of 10¹⁷ to 10²¹ per cm³ that give the coefficient the carriers' own sign, and leave the Fermi level within 0.5 eV of the gap.", "Doping only moves the Fermi level in the static crystal's bands, which is crude at 10²¹ per cm³. Phonon drag and polarons are left out, and whether the crystal can be so doped or so heated isn't calculated.", "The remaining notes are on the crystal's structure and ground state.", "r²SCAN+rVV10 puts Cu's and Ag's filled d levels too high, so such a compound's gap is typically 0.6 to 1.1 eV too narrow, and can close."], "structure": {"cell": {"a": 5.682, "b": 7.841, "c": 7.777, "beta": 100.26}, "sites": [["Sr", "2e", 0.1874, 0.25, 0.1058], ["Cu", "2e", 0.3026, 0.25, 0.6957], ["Ta", "2e", 0.7929, 0.25, 0.6958], ["S", "2e", 0.495, 0.25, 0.4595], ["S", "2e", 0.6158, 0.25, 0.937], ["S", "4f", 0.0515, 0.024, 0.7311]], "relaxed_in": "r²SCAN+rVV10", "starting_structure": "a calculated one from the Alexandria database"}, "values": {"net_doping_per_cm3": [1e+18, 1e+19, 1e+20, 1e+21], "seebeck_coefficient_microvolt_per_K": {"300 K": [-644, -447, -258, -106], "600 K": [-740, -542, -345, -156], "900 K": [-778, -579, -381, -185]}, "seebeck_coefficient_with_scattering_by_density_of_states_microvolt_per_K": {"300 K": [-549, -352, -164, -41], "600 K": [-666, -468, -272, -101], "900 K": [-727, -528, -332, -146]}, "seebeck_coefficient_by_axis_microvolt_per_K": {"best conducting": {"300 K": [-631, -433, -245, -107], "600 K": [-737, -538, -342, -159], "900 K": [-776, -578, -380, -183]}, "second": {"300 K": [-684, -487, -297, -117], "600 K": [-756, -558, -359, -159], "900 K": [-788, -589, -391, -193]}, "third": {"300 K": [-639, -442, -252, -90], "600 K": [-726, -528, -331, -140], "900 K": [-766, -568, -370, -174]}}, "conductivity_over_relaxation_time_1e18_per_ohm_m_s": {"300 K": [0.016, 0.16, 1.5, 11], "600 K": [0.01, 0.1, 0.98, 8.3], "900 K": [0.0073, 0.073, 0.72, 6.4]}, "conductivity_over_relaxation_time_by_axis_1e18_per_ohm_m_s": {"best conducting": {"300 K": [0.027, 0.27, 2.5, 18], "600 K": [0.016, 0.16, 1.6, 13], "900 K": [0.012, 0.12, 1.2, 10]}, "second": {"300 K": [0.01, 0.1, 1.0, 9.1], "600 K": [0.0083, 0.083, 0.82, 7.0], "900 K": [0.0064, 0.064, 0.63, 5.6]}, "third": {"300 K": [0.0095, 0.094, 0.9, 6.2], "600 K": [0.0056, 0.055, 0.54, 4.3], "900 K": [0.0038, 0.038, 0.38, 3.2]}}, "fermi_level_above_the_conduction_band_bottom_eV": {"300 K": [-0.13, -0.07, 0.0, 0.08], "600 K": [-0.33, -0.21, -0.09, 0.05], "900 K": [-0.55, -0.37, -0.19, 0.0]}, "conductivity_mass_in_electron_masses": {"300 K": [1.8, 1.8, 1.9, 2.6], "600 K": [2.8, 2.8, 2.9, 3.4], "900 K": [3.8, 3.8, 3.9, 4.4]}, "seebeck_mass_in_electron_masses": {"300 K": [3.2, 3.2, 3.4, 3.9], "600 K": [3.4, 3.4, 3.4, 3.2], "900 K": [3.0, 3.0, 3.0, 2.8]}, "highest_power_factor_over_relaxation_time_1e10_W_per_m_K2_s": {"300 K": 14, "600 K": 21, "900 K": 22}, "doping_at_that_power_factor_per_cm3": {"300 K": 5e+20, "600 K": 7e+20, "900 K": 9e+20}, "seebeck_coefficient_at_that_power_factor_microvolt_per_K": {"300 K": -146, "600 K": -183, "900 K": -191}, "gap_of_these_bands_eV": 2.91}, "ground_state": {"method": "r²SCAN+rVV10", "program": "dft", "energy_above_hull_meV_per_atom": 105, "magnetic_order": "none"}, "notes_on_the_results": {"notes": ["The bands are r²SCAN's, corrected by a fit to HSE06's own levels at 36 k-points. Near the edges the fit misses a point that is left out of it by about 7 meV, on average.", "The bands have a gap of 2.91 eV, against a gap of 2.13 eV in r²SCAN with spin–orbit coupling.", "Within 0.3 eV of their bottom, the conduction bands have minima at a point near k = (0.25, 0, −0.23) (2 valleys), at the zone-boundary point k = (0, 0.5, 0.5) (one valley, shared by 2 bands, 0.07 eV higher) and at a point near k = (0.1, 0, −0.27) (2 valleys, 0.16 eV higher). Here k is in the reciprocal axes of the conventional cell. Valleys with a barrier of under 15 meV between them count as one."]}, "run_times": {"this_property": ["r²SCAN single point (14 atoms, 36 k-points): 8 s on 4 vCPUs (AMD EPYC).", "r²SCAN single point (14 atoms, 120 k-points): 8 s on 16 vCPUs (AMD EPYC).", "r²SCAN single point with band energies, 2 runs (14 atoms, 36 k-points): 13 s (bands at 75 k-points) and 17 s (bands at 49 k-points) on 16 vCPUs (AMD EPYC).", "r²SCAN single point with band energies (14 atoms, 36 k-points, bands at 15 k-points): 11 s on 4 vCPUs (AMD EPYC).", "r²SCAN+SOC single point with band energies, 6 runs (14 atoms, 36 k-points): from 24 s (bands at 6 k-points) to 94 s (bands at 78 k-points) on 16 vCPUs, summing to 4.2 min.", "Gaussian-process model of a hybrid's correction to the bands, 3 runs: 2 s each on 4 vCPUs (Intel Xeon), summing to 6 s.", "HSE06+SOC single point with band energies, 2 runs (14 atoms, 12 k-points, light settings): 3.0 min (bands at 12 k-points) and 4.4 min (bands at 18 k-points) on 16 vCPUs (Intel Xeon).", "BoltzTraP2, band interpolation and Boltzmann transport (14 atoms, 16 bands, 252 irreducible k-points): 5 s on 4 vCPUs (Intel Xeon).", "BoltzTraP2, band interpolation and search for valleys (14 atoms, 16 bands, 252 irreducible k-points): 2 s on 4 vCPUs (Intel Xeon).", "Together these used 3.3 vCPU-hours."]}}